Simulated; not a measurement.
{"formula": "NdSF", "space_group": "P4/nmm", "property": "point defect", "of": {"defect": "Mn on Nd's site"}, "method": {"name": "HSE06 supercell at one k-point, with the atoms held where r²SCAN left them after a search in PBEsol, and corrected for its size", "program": "VASP 6.6.1, with our DFT code for the band gap and the permittivities, and pydefect 0.10.1 for the correction", "known_error": "Twelve levels of V to Ni in five semiconductors, none an oxide or halide, lay 0.2 eV too near the valence band on average and up to 0.75."}, "notes": ["Charges from +4 to −2 were calculated, in a supercell of 48 atoms whose images lie 10.5 Å apart. There, at one mean-value k-point, away from Γ, VASP relaxed 43 defect structures with PBEsol, and then, with r²SCAN, the best at each charge that the defect held. A relaxation stops, often at its first step in the second functional, once it is predicted to gain under 4 meV more in the first or 8 meV in the second, and that gain is counted. One that runs out of steps may have up to 50 meV left. The size correction (after Kumagai and Oba) uses a static permittivity of 13.6 to 15.6 by axis.", "Where Mn has a partly filled d or f shell, its levels are less sure, since its structures and spins come from semilocal functionals, and a hybrid too can misplace such a shell.", "Only the nearest neighbours are listed, so longer bonds may be left out.", "The remaining notes are on the crystal's structure and ground state.", "Nd is calculated as trivalent, with its 4f electrons held in the core, so their moment and levels are left out. Its PAW file is pslibrary's, regenerated with an added f projector that was set by agreement with VASP.", "The gap in r²SCAN is typically 20 to 30% too narrow, by our tests."], "caution": "Some of these results are doubtful; see the notes after them.", "structure": {"origin_choice": 2, "cell": {"a": 3.946, "c": 6.935}, "sites": [["Nd", "2c", 0.25, 0.25, 0.2281], ["S", "2c", 0.25, 0.25, 0.6487], ["F", "2a", 0.75, 0.25, 0]], "relaxed_in": "r²SCAN", "starting_structure": "a measured one from the Crystallography Open Database"}, "values": {"host_band_gap_eV": 2.16, "stable_charges": null, "transition_levels": [{"charges": "+3/0", "above_valence_band_eV": null, "below_conduction_band_eV": null}, {"charges": "0/-1", "above_valence_band_eV": null, "below_conduction_band_eV": null}]}, "ground_state": {"method": "r²SCAN", "program": "our DFT code", "energy_above_hull_meV_per_atom": 0, "magnetic_order_without_4f_moments": "none"}, "notes_on_the_results": {"notes": ["VASP then ran HSE06 on eight of the defect's structures and on the perfect cell, with the atoms held. Those are the states that were stable in r²SCAN or might become so, with any other spin that lay lowest in PBEsol but that neither of the two could hold, and the hybrid hasn't tested any other charge. The valence-band top is the perfect cell's highest level, moved by r²SCAN's step from its k-point to the true top, and the gap of 2.2 eV is HSE06's by our DFT code. The 4f electrons of Nd are held in the core, so any band edge, level or trapping that they would bring is left out.", "As the Fermi level rises through the gap, the defect's charge seems to go from +3 to 0, then −1. (+3/0) isn't settled: at a charge of +2, a further electron may well be held like the one before it, but this method can't show by how much. Whatever that state's energy, the charges +3 and +1 cross 0.30 eV above the valence-band top and 1.86 eV below the conduction-band bottom. The charge of 0 may not be stable at all, since the state at a charge of +2 may lie lower. (0/−1) isn't settled, and came out 0.47 eV above the valence-band top and 1.68 eV below the conduction-band bottom.", "Counting from the valence-band top, the study from r²SCAN's energies, in the same gap, has (+3/+1) unsettled at 0.09 eV; (+1/0) at 0.51 eV; (0/−1) at 0.82 eV. Not all of that study's levels are settled.", "At a charge of +3, with three unpaired electrons and 85% of the atoms' spin on one Mn, it has 5 S at 2.20 to 2.60 Å, where Nd had 4 F at 2.53 Å and 5 S at 2.92 Å (of which 4 F are now 3.29 to 3.99 Å away), and lies 1.0 Å off the site, and one F atom has moved 0.8 Å away from the defect's site, and two S have formed a bond of 2.08 Å. At a charge of 0, with four unpaired electrons and 92% of the atoms' spin on one Mn, it has 5 S at 2.35 to 2.59 Å, where Nd had 4 F at 2.53 Å and 5 S at 2.92 Å (of which 4 F are now 3.33 Å away), and lies 0.8 Å off the site. At a charge of −1, with five unpaired electrons and 97% of the atoms' spin on one Mn, it has 5 S at 2.41 to 2.71 Å, where Nd had 4 F at 2.53 Å and 5 S at 2.92 Å (of which 4 F are now 3.19 Å away), and lies 0.7 Å off the site.", "In HSE06 some of the charge is in a band at a charge of −2, so that state is left out.", "These further numbers aren't settled. Another state at a charge of +2 isn't counted, since some of the charge is in a band. If it is counted, then by HSE06's own states, at +4, +3, +2, +1, 0, −1 and −2, (+3/0) lies 0.26 eV above the valence-band top, and the metastable (+3/+2) lies 0.79 eV above the valence-band top. The energy of so spread a hole depends on the cell. At its one k-point, the perfect crystal's highest filled level lies 0.14 eV below the valence-band top, and the hole gains up to 0.15 eV by exchange with itself."]}, "run_times": {"this_property": ["Our DFT code, r²SCAN single point (6 atoms, 96 k-points): 5 s on 4 vCPUs (Intel Xeon).", "Our DFT code, HSE06 single point with band energies (6 atoms, 108 k-points, bands at 2 k-points): 45 s on 16 vCPUs (Intel Xeon).", "Our DFT code, r²SCAN single point with band energies (6 atoms, 216 k-points, bands at 4 k-points): 6 s on 4 vCPUs (Intel Xeon).", "Our DFT code, r²SCAN DFPT Γ-point phonons, permittivity and Born charges with their ground state (6 atoms, 128 k-points, 128-point k-mesh for the field's response in a reduced basis, 1,008-point k-mesh for the sum of the electric susceptibility): 4.0 min on 4 vCPUs (Intel Xeon).", "pydefect, finite-size charge corrections, 51 runs: 1 to 3 s each on 4 vCPUs, summing to 1.9 min.", "Its runs, timed or not, include those on the perfect crystal, and the semilocal search for the defect's structures."]}}